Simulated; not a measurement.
{"material": "amorphous Al₈₄La₈Si₈ oxide", "family": "amorphous high-κ oxides", "design": {"base": "Al", "second": "La", "second_percent": 8, "third": "Si", "third_percent": 8, "fourth": null, "fourth_percent": 0, "nitrogen": 0}, "nominal_atomic_percent": {"Al": 33.07, "La": 3.15, "O": 60.63, "Si": 3.15}, "method": "One cell of this glass, which learned potentials quenched from the melt and DFT then relaxed. One cell's values scatter about the glass's. Springs kept the hot anions from pairing. So fast a quench leaves more disorder than a real glass has, and the composition may really crystallise or unmix. VASP then calculated the cells in r²SCAN+rVV10 at one k-point, without spin. A cell counts as relaxed if no force is over 0.15 eV/Å. A learned potential proposes how the ions follow a strain or a field, and directions in which it slides are pinned. That can leave one cell's modulus a fifth too high. The moduli are Voigt's averages, an upper bound. Neighbours are counted within 1.32 times the cation's usual distance to its three nearest anions, and their means are over the cations. The mean bond length averages each kind of bond's median. The formation energy is from the elements' crystals and molecules, whose runs had their own cutoff and k-meshes, with no correction. ε∞ and the Born charges are plain r²SCAN's. The spectrum is VASP's r²SCAN+U, with a U of 3 eV on La's 4f shell, in Dudarev's form. It is of independent electrons on a 2×2×2 mesh, with the empty bands raised by HSE06's shift from r²SCAN+U's levels. Tauc's line is fitted where α is 30,000 to 200,000 per cm, and no gap is given where it ends well below the cells' lowest transitions. The index is at 633 nm, from ε∞ in a finite field, with that spectrum's dispersion.", "check_against_measurements": {"summary": "Against measurements on dense films and bulk glasses of oxides and oxynitrides, this method's mean error, and its root-mean-square error in a change, were: density 1% low and 5% (45 cases); Young's modulus 18% low and 21% (29 cases); index 1% high and 3% (34 cases); dielectric constant κ 3% low and 37% (76 cases); Tauc gap 13% low and 23% (31 cases, and 1 with no value). Over amorphous materials of all sorts, they were 1% high and 2% for 50 bond lengths, and 1% high and 13% for 53 coordination numbers. No formation energy or thermal conductivity was compared. Those cases had no U on La, so the Tauc gap and the index with it haven't been compared with measurements.", "properties": {"density": {"bar": "met", "least_change_taken_as_resolved": "12%"}, "Young's modulus": {"bar": "missed, with an error in a change of 21% (23% among films), against a bar of 11% and 64% for predicting no change", "least_change_taken_as_resolved": "26%"}, "refractive index": {"bar": "missed, with an error in a change of 4.1% among films, against a bar of 3.5% and 19% for predicting no change", "least_change_taken_as_resolved": "7%"}, "dielectric constant κ": {"bar": "missed, with an error in a change of 37% (45% among films), against a bar of 15% and 90% for predicting no change", "least_change_taken_as_resolved": "57%"}, "Tauc gap": {"bar": "missed, with an error in a change of 23%, against a bar of 9% and 39% for predicting no change", "least_change_taken_as_resolved": "26%"}, "mean bond length": {"bar": "missed, with an error in a change of 2.7% among films, against a bar of 2% and 22% for predicting no change", "least_change_taken_as_resolved": "4%"}, "mean coordination number": {"bar": "missed, with an error in a change of 13% (15% among films), against a bar of 10% and 69% for predicting no change", "least_change_taken_as_resolved": "17%"}}}, "atoms_in_the_cell": {"Al": 33, "La": 3, "O": 60, "Si": 3}, "density_g_per_cm3": 3.594, "youngs_modulus_gpa": 168.981, "mean_coordination": 4.923, "mean_bond_length_angstrom": 1.905, "formation_energy_ev_per_atom": -3.277, "static_dielectric_constant": 9.338, "refractive_index": 1.718, "tauc_gap_ev": 6.068, "bulk_modulus_gpa": 129.563, "shear_modulus_gpa": 65.873, "electronic_dielectric_constant": 2.907, "hse06_gap_between_levels_at_gamma_ev": 5.248, "failures": [], "structure_from_the_learned_potential": {"cubic_cell_side_angstrom": 10.288, "positions_angstrom": {"Al": [[8.877, 5.151, 3.736], [1.117, 4.366, 5.754], [2.589, 1.438, 7.273], [5.505, 2.627, 7.179], [7.659, 0.269, 6.566], [3.906, 8.516, 3.491], [5.378, 5.332, 1.804], [10.218, 6.758, 0.839], [6.087, 0.524, 3.122], [8.169, 6.382, 9.016], [1.435, 6.447, 3.831], [3.777, 10.153, 0.884], [7.022, 3.78, 9.79], [9.755, 3.728, 1.494], [0.454, 0.465, 0.419], [10.055, 1.518, 5.932], [2.836, 7.094, 0.942], [5.039, 6.128, 9.285], [6.296, 7.941, 7.199], [7.784, 2.557, 4.066], [5.156, 2.511, 1.029], [3.094, 3.868, 8.089], [0.664, 9.796, 7.804], [4.669, 3.174, 4.271], [8.466, 9.073, 9.342], [3.853, 8.833, 8.433], [8.284, 9.992, 1.984], [4.888, 10.107, 5.807], [2.699, 4.219, 2.724], [1.969, 2.631, 0.636], [6.34, 0.396, 9.641], [0.979, 9.044, 2.695], [7.421, 4.798, 6.624]], "La": [[9.216, 7.675, 5.831], [4.205, 6.013, 5.652], [10.185, 3.562, 8.486]], "O": [[9.727, 5.575, 2.036], [2.808, 7.491, 4.412], [6.687, 5.533, 9.449], [6.938, 3.49, 7.817], [6.971, 9.049, 5.932], [7.139, 9.007, 2.903], [8.708, 4.023, 10.27], [3.17, 2.362, 3.739], [5.33, 7.742, 8.737], [4.531, 8.652, 6.721], [8.857, 3.478, 2.987], [0.097, 2.16, 0.345], [0.647, 6.019, 9.639], [2.738, 7.468, 9.197], [7.91, 7.893, 8.087], [2.409, 9.985, 3.301], [4.656, 10.011, 9.624], [1.668, 5.576, 7.275], [7.697, 4.25, 4.958], [0.869, 1.249, 4.615], [4.522, 4.63, 3.233], [2.495, 9.982, 8.029], [2.266, 5.966, 2.232], [10.044, 3.312, 6.155], [3.568, 3.161, 1.251], [4.889, 9.929, 4.069], [4.265, 6.024, 0.583], [0.331, 7.94, 3.823], [8.314, 1.501, 5.432], [1.215, 3.526, 1.991], [6.609, 6.527, 1.891], [6.166, 2.118, 9.88], [7.991, 6.739, 4.012], [0.781, 1.323, 7.502], [2.226, 0.736, 0.638], [4.016, 2.275, 8.084], [10.104, 9.818, 9.384], [8.802, 5.469, 7.609], [4.237, 5.146, 8.11], [7.554, 9.866, 0.4], [4.976, 3.708, 5.876], [8.846, 7.471, 10.286], [2.021, 3.498, 9.398], [10.034, 10.045, 1.898], [5.305, 7.401, 3.9], [0.027, 5.608, 4.802], [2.276, 4.825, 4.462], [1.207, 7.999, 1.216], [5.992, 2.177, 3.863], [3.749, 8.54, 1.657], [5.055, 0.836, 1.67], [3.239, 0.709, 5.716], [6.171, 3.916, 1.163], [7.735, 1.122, 2.76], [7.498, 0.098, 8.344], [5.91, 1.037, 6.541], [6.422, 6.294, 6.514], [0.667, 7.959, 7.623], [2.268, 3.228, 6.656], [9.555, 9.97, 6.554]], "Si": [[6.775, 7.427, 3.192], [2.403, 1.032, 4.302], [1.425, 6.753, 8.403]]}}, "structure_relaxed_by_dft": {"cubic_cell_side_angstrom": 10.28, "positions_angstrom": {"Al": [[8.87, 5.143, 3.738], [1.121, 4.362, 5.754], [2.594, 1.43, 7.265], [5.503, 2.624, 7.186], [7.65, 0.271, 6.562], [3.901, 8.516, 3.484], [5.378, 5.331, 1.809], [10.217, 6.756, 0.849], [6.078, 0.541, 3.118], [8.17, 6.38, 9.02], [1.425, 6.439, 3.822], [3.775, 10.144, 0.882], [7.017, 3.782, 9.788], [9.752, 3.73, 1.497], [0.455, 0.462, 0.415], [10.05, 1.512, 5.919], [2.84, 7.088, 0.941], [5.04, 6.13, 9.286], [6.286, 7.93, 7.198], [7.778, 2.557, 4.064], [5.146, 2.512, 1.021], [3.085, 3.868, 8.079], [0.675, 9.78, 7.792], [4.664, 3.179, 4.276], [8.461, 9.072, 9.337], [3.847, 8.826, 8.428], [8.276, 9.986, 1.986], [4.909, 10.079, 5.796], [2.696, 4.216, 2.716], [1.961, 2.63, 0.635], [6.334, 0.397, 9.632], [0.977, 9.042, 2.69], [7.413, 4.793, 6.619]], "La": [[9.205, 7.664, 5.83], [4.191, 6.025, 5.656], [10.165, 3.547, 8.472]], "O": [[9.721, 5.577, 2.047], [2.797, 7.489, 4.399], [6.685, 5.531, 9.443], [6.938, 3.49, 7.818], [6.935, 9.053, 5.934], [7.148, 8.994, 2.908], [8.706, 4.03, 10.265], [3.169, 2.367, 3.738], [5.328, 7.742, 8.736], [4.517, 8.63, 6.713], [8.849, 3.475, 2.984], [0.096, 2.158, 0.348], [0.642, 6.013, 9.639], [2.739, 7.46, 9.194], [7.895, 7.892, 8.089], [2.417, 9.972, 3.293], [4.65, 10.009, 9.611], [1.673, 5.564, 7.27], [7.691, 4.243, 4.957], [0.865, 1.234, 4.597], [4.519, 4.628, 3.233], [2.495, 9.969, 8.022], [2.259, 5.959, 2.221], [10.035, 3.308, 6.144], [3.559, 3.163, 1.246], [4.891, 9.92, 4.055], [4.268, 6.02, 0.589], [0.32, 7.932, 3.81], [8.305, 1.502, 5.436], [1.212, 3.522, 1.994], [6.612, 6.523, 1.883], [6.161, 2.121, 9.865], [7.977, 6.722, 4.02], [0.785, 1.312, 7.477], [2.225, 0.736, 0.638], [4.01, 2.274, 8.081], [10.1, 9.811, 9.37], [8.794, 5.479, 7.598], [4.228, 5.147, 8.119], [7.542, 9.86, 0.403], [4.971, 3.707, 5.885], [8.849, 7.475, 0.004], [2.007, 3.493, 9.386], [10.026, 10.035, 1.891], [5.295, 7.395, 3.895], [0.026, 5.603, 4.807], [2.271, 4.822, 4.453], [1.215, 7.999, 1.211], [5.986, 2.186, 3.863], [3.754, 8.53, 1.65], [5.055, 0.838, 1.659], [3.247, 0.698, 5.708], [6.165, 3.913, 1.163], [7.737, 1.121, 2.771], [7.509, 0.114, 8.341], [5.903, 1.037, 6.541], [6.419, 6.288, 6.508], [0.671, 7.948, 7.613], [2.268, 3.22, 6.645], [9.547, 9.955, 6.548]], "Si": [[6.769, 7.419, 3.191], [2.41, 1.029, 4.296], [1.426, 6.741, 8.402]]}}, "run_times": ["melt and quench on the learned potential PET-MAD-S 1.6 (with VASP's single points, to correct its pressure), 6 runs (99 to 102 atoms): 5,154 to 5,393 s each on 4 vCPUs (AMD EPYC).", "r²SCAN+rVV10 relaxation in VASP, 6 runs (99 to 102 atoms): 224 to 753 s each on 16 vCPUs (AMD EPYC, Intel Xeon).", "r²SCAN response to a field in VASP, 4 runs (99 atoms): 812 to 1,371 s each on 16 vCPUs (AMD EPYC, Intel Xeon).", "r²SCAN+rVV10 force constants in VASP, 4 runs (99 atoms): 388 to 734 s each on 16 vCPUs (AMD EPYC, Intel Xeon).", "r²SCAN+rVV10 elastic constants in VASP, 6 runs (99 to 102 atoms): 629 to 1,100 s each on 16 vCPUs (AMD EPYC, Intel Xeon).", "HSE06 levels in VASP, 4 runs (99 atoms): 94 to 163 s each on 16 vCPUs (AMD EPYC, Intel Xeon).", "r²SCAN+U levels in VASP, 4 runs (99 atoms): 95 to 235 s each on 4 vCPUs (AMD EPYC, Intel Xeon).", "r²SCAN+U optical spectrum in VASP, 4 runs (99 atoms): 474 to 859 s each on 16 vCPUs (AMD EPYC, Intel Xeon)."]}